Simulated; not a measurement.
{"formula": "La2Si2O7", "space_group": "P2_1/c", "property": "vacancy", "of": {"defect": "Si vacancy", "site": ["Si", "4e", 0.4113, 0.5094, 0.6795], "charge": 0}, "method": {"name": "r²SCAN supercell, relaxed in a fixed cell", "program": "dft", "known_error": "In 25 pure metals the vacancy's energy was 0.3 eV from the measured one on average and up to 1.1 eV off, and five vacancies other than O's in compounds with a gap were 0.2 to 1.1 eV too low; no alloy or metallic compound was checked, and of magnetic compounds only two oxides, whose O vacancies were 0.3 and 0.9 eV too high."}, "notes": ["It is in a supercell of 88 atoms that repeats every 10.3 Å.", "In the compound the chemical potential of Si is at most its element's, and wherever it is lower, the vacancy costs less by as much.", "Only the neutral defect was calculated, though in a crystal with a gap a charged one may cost less.", "An element's sites are numbered in the order in which the structure lists them.", "The remaining notes are on the crystal's structure and ground state.", "The gap in r²SCAN is typically 20 to 30% too narrow, by our tests."], "caution": "Some of these results are doubtful; see the notes after them.", "values": {"formation_energy_with_its_atom_put_in_its_element_eV": 12.54, "element_as": "Si (space group Fd-3m)", "change_of_net_moment_muB": 0.0}, "structure": {"cell": {"a": 5.444, "b": 8.794, "c": 14.23, "beta": 112.09}, "sites": [["La", "4e", 0.0201, 0.189, 0.2673], ["La", "4e", 0.346, 0.1097, 0.5891], ["Si", "4e", 0.2945, 0.7431, 0.028], ["Si", "4e", 0.4113, 0.5094, 0.6795], ["O", "4e", 0.0754, 0.6529, 0.0598], ["O", "4e", 0.2277, 0.7339, 0.9077], ["O", "4e", 0.2462, 0.5856, 0.7417], ["O", "4e", 0.2738, 0.035, 0.7538], ["O", "4e", 0.3345, 0.1683, 0.1734], ["O", "4e", 0.3315, 0.5821, 0.5668], ["O", "4e", 0.4294, 0.1445, 0.4208]], "relaxed_in": "r²SCAN", "starting_structure": "a calculated one from the Materials Project"}, "ground_state": {"method": "r²SCAN", "program": "dft", "energy_above_hull_meV_per_atom": 5, "magnetic_order": "none"}, "notes_on_the_results": {"notes": ["Of the sites that DFT relaxed, the cheapest is Si2. With no atom moved, it would take 18.04 eV in a run without spin, and perhaps far less with spin.", "Relaxing moves the nearest atoms: 4 O by between 0.77 Å inwards and 0.64 Å outwards. The distances that shorten by 0.4 Å or more, to under 3.6 Å, are 1 La–O from 2.83 to 2.34 Å, 1 La–O from 3.32 to 2.86 Å, 1 O–O from 2.55 to 1.41 Å, 1 La–O from 3.46 to 3.03 Å, 1 O–O from 2.70 to 1.49 Å, 1 La–O from 4.00 to 3.10 Å and 6 more, which may include new bonds.", "The crystal's gap in r²SCAN is 5.54 eV, and the vacancy leaves 2.0 electrons in it, about 0.4 eV above the valence band, and 2.0 electrons in it, about 1.3 eV above the valence band, and 2.0 empty states in it, about 4.6 eV above the valence band. Further empty levels lie down to about 0.2 eV under the conduction band, and further filled levels lie up to about 0.3 eV above the valence band.", "A learned potential (PET-OMat) gave DFT its first guesses. It also pushed the atoms around this vacancy to look for other minima, and the lowest that it reached in that way led DFT to the form that counts. Such a search can miss a still lower one. From the undistorted crystal, DFT reached the same energy. 12 further starting structures for DFT had a new bond or two between the vacancy's anions. Those gave no clearly lower form. Also relaxed: Si1 from a pushed guess, 0.01 eV higher (its largest move is O's 1.15 Å, its shortest new contact is O–O at 1.42 Å and its highest filled level lies about 1.2 eV above the valence band); Si1 from the undistorted crystal, 0.22 eV higher (its largest move is O's 1.41 Å, its shortest new contact is O–O at 1.47 Å and its highest filled level lies about 1.2 eV above the valence band); Si2 from a starting structure with bonded anions, 0.27 eV higher (its largest move is O's 1.93 Å, its shortest new contact is O–O at 1.40 Å and its highest filled level lies about 1.3 eV above the valence band); Si2 from a starting structure with bonded anions, 0.48 eV higher; Si2 from a starting structure with bonded anions, 0.54 eV higher; Si2 from a starting structure with bonded anions, 0.95 eV higher; Si2 from a starting structure with bonded anions, 1.24 eV higher; Si1 from a starting structure with bonded anions, 1.26 eV higher; Si1 from a starting structure with bonded anions, 1.54 eV higher.", "The remaining notes are on the crystal's structure and ground state.", "The crystal lies 5 meV per atom above another structure of this formula, in space group P4_1."]}, "run_times": {"this_property": ["The learned potential PET-OMat, relaxations of a supercell with a vacancy (87 atoms, 2 defect positions): 2.3 min on 16 vCPUs (Intel Xeon).", "r²SCAN relaxation in a fixed cell, 17 runs (8 k-points): from 54 s (88 atoms, 6 steps) to 3.2 min (87 atoms, 24 steps) on 16 vCPUs (AMD EPYC), summing to 33 min.", "r²SCAN single point, 37 runs: from 18 s (44 atoms, 36 k-points) to 70 s (87 atoms, 8 k-points, spin-polarised) on 16 vCPUs, summing to 32 min.", "r²SCAN single point (44 atoms, 16 k-points): 20 s on 4 vCPUs (AMD EPYC).", "Together these used 18 vCPU-hours.", "Its runs, timed or not, include those on the perfect crystal, but not any shared ones behind its element's energy."]}}